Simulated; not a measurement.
{"material": "Fd-3m NdMg₂(110) on Cmcm TiSi₂(021)", "family": "joints between two conductors", "design": {"substrate": "TiSi2 Cmcm", "film": "NdMg2", "fit": 1}, "method": "One abrupt interface between two stoichiometric slabs in vacuum, at 0 K, with the film strained to the substrate. Indices are on the axes of each space group's standard setting. Each crystal was relaxed beforehand in r²SCAN+rVV10 in VASP. The learned potential PET-MAD ranked its faces and endings, and with D3 chose the arrangement, and but for magnetic metals and some other magnets set the film's thinning and inner displacements and each slab's far face, which DFT holds as they are. r²SCAN+rVV10 in our DFT code (PAW, 480 eV, dipole correction) relaxed up to 6 Å on each side of the interface, and the same atoms of each slab alone, for up to three pairs of endings. The values are those of the pair with the highest work of separation less the cost of its two cuts, which is the potential's less what the bare slabs gain in DFT.", "check_against_measurements": {"summary": "The works were compared with published values for 30 pairs. The 6 pairs of solid elements, whose values rest on estimated surface energies, were 0.27 J/m² off (root mean square), but the 24 of a metal on a carbide, nitride or boride, mostly measured as liquid drops and then raised by 28% (the median by which the solid metals' calculated surface energies exceed their liquids' measured surface tensions), were 1.3 J/m² too high on average, and their differences hardly beat predicting none (1.15 against 1.26 J/m²). The work functions of 41 faces, nearly all of elements, were 0.31 eV off, and 0.11 eV too low on average. Works between other compounds, and the distance, are unchecked. About a fifth of the library was added after this comparison: most of its magnets, ordered alloys and semimetals, every crystal of over 24 atoms, and those with Pr, Nd or a noble gas.", "properties": {"work of separation": {"bar": "missed, with an error in a change of 1.18 J/m², against a bar of 0.45 and 1.44 for predicting no change", "least_change_taken_as_resolved": "1.45 J/m²"}, "contact potential": {"bar": "missed, with an error in a change of 0.41 eV, against a bar of 0.30 and 0.82 for predicting no change", "least_change_taken_as_resolved": "0.45 eV"}}}, "warnings": ["The 4f electrons of Nd are held in the core, as for a trivalent atom, by pslibrary's PAW files with an added f projector that was set by agreement with VASP.", "Nothing tests how far the two crystals would react in time, or whether this interface could be grown. Other faces, endings or oxygen contents can give very different values."], "substrate": {"formula": "TiSi2", "space_group": "Cmcm", "lattice_lengths_A": [3.522, 13.501, 3.563], "face": "(021)", "cells_in_the_ending": 1, "outer_planes_before_relaxing": "Si, Si at 0.4 Å, Ti₂ at 1.2 Å, Si at 1.9 Å", "on_the_relaxed_bare_face": "each element's outermost atom lies at a depth of 0.0 Å for Si and 1.0 Å for Ti", "bare_work_function_eV": 4.91}, "film": {"formula": "NdMg2", "space_group": "Fd-3m", "lattice_lengths_A": [8.653, 8.653, 8.653], "face": "(110)", "cells_in_the_ending": 1, "outer_planes_before_relaxing": "Nd₂Mg₂, Mg₂ at 1.5 Å", "on_the_relaxed_bare_face": "each element's outermost atom lies at a depth of 0.0 Å for Mg and 0.1 Å for Nd", "note": "The lattice lengths are the unstrained crystal's, and the bare levels the strained film's.", "bare_work_function_eV": 3.24}, "fit": "3 cells of NdMg₂(110) on 6 of TiSi₂(021), with [1-1-2] along [100], in 161.3 Å² and 216 atoms; the film is strained by +1.9% and −0.3% in the plane and −0.6% along its normal", "values": {"work_of_separation_J_per_m2": 2.51, "shortest_distance_across_A": 2.59, "contact_potential_eV": -1.67}, "standard_errors": {"work_of_separation_J_per_m2": 0.04, "contact_potential_eV": 0.2, "shortest_distance_across_A": 0.07}, "definitions": {"work_of_separation_J_per_m2": "The energy to part the interface into two relaxed slabs, with the film still strained.", "shortest_distance_across_A": "The shortest distance between an atom of the substrate and one of the film.", "contact_potential_eV": "The film's work function less the substrate's, on the bare faces that join.", "standard_errors": "Rough allowances for tied endings, a field in a slab, charge in r²SCAN's bands or a semimetal's gap on the k-mesh. They aren't statistical, and leave out the method's own error."}, "search": ["the learned potential PET-MAD, with D3's dispersion, relaxed 32 placings of 3 pairs of endings, and has a work of separation of 2.63 J/m² for this one", "TiSi₂ ends, before relaxing and in one cell of its face, in Si, Si at 0.4 Å, Ti₂ at 1.2 Å, Si at 1.9 Å", "NdMg₂ ends, before relaxing and in one cell of its face, in Nd₂Mg₂, Mg₂ at 1.5 Å", "the potential has no spin, and was given La in place of Nd"], "other_endings": ["in the same DFT with NdMg₂ ending in Mg, Nd₂Mg₂ at 1.5 Å (the cut goes through a plane of Mg₂, and leaves it partly filled, with Mg), which ranks 0.07 J/m² behind: contact potential −1.34 eV and work of separation 2.44 J/m², with a bare work function of 3.57 eV for NdMg₂ and Mg–Si nearest across (its joined cell's furthest atom, of Si, moved 1.53 Å; less sure, for a rearranged joined cell)", "in the same DFT with NdMg₂ ending in Mg₂, Nd₂Mg₂ at 1.5 Å, which ranks 0.09 J/m² behind: contact potential −1.28 eV and work of separation 2.42 J/m², with a bare work function of 3.63 eV for NdMg₂ and Mg–Si nearest across (its joined cell's furthest atom, of Mg, moved 1.36 Å; less sure, for a rearranged joined cell)", "another pair of endings ties with the first, in this ranking or in the potential's alone, so its values could have come first"], "bonding": "shortest distance across 2.59 Å (Mg–Si, the film's atom first); contacts within 1.17 times their covalent radii and 0.7 Å of both atoms' shortest: Mg–Si 7.4 per nm² at 2.59–2.90 Å, Nd–Si 9.9 per nm² at 2.74–3.54 Å, Nd–Ti 3.1 per nm² at 3.10–3.57 Å, Mg–Ti 3.7 per nm² at 3.18–3.35 Å", "structure": {"cell_A": [[10.567, 0.0, 0.0], [0.0, 15.267, 0.0], [0.0, 0.0, 38.4]], "symbols": "Si Si Ti Ti Si Si Si Si Ti Ti Si Si Si Si Ti Ti Si Si Si Si Ti Ti Si Si Si Si Ti Ti Si Si Si Si Ti Ti Si Si Si Si Ti Ti Si Si Si Si Ti Ti Si Si Si Si Ti Ti Si Si Si Si Ti Ti Si Si Si Si Ti Ti Si Si Si Si Ti Ti Si Si Si Si Ti Ti Si Si Si Si Ti Ti Si Si Si Si Ti Ti Si Si Si Si Ti Ti Si Si Si Si Ti Ti Si Si Si Si Ti Ti Si Si Si Si Ti Ti Si Si Si Si Ti Ti Si Si Si Si Ti Ti Si Si Si Si Ti Ti Si Si Si Si Ti Ti Si Si Si Si Ti Ti Si Si Mg Mg Nd Nd Mg Mg Mg Mg Nd Nd Mg Mg Mg Mg Nd Nd Mg Mg Mg Mg Nd Nd Mg Mg Mg Mg Nd Nd Mg Mg Mg Mg Nd Nd Mg Mg Mg Mg Nd Nd Mg Mg Mg Mg Nd Nd Mg Mg Mg Mg Nd Nd Mg Mg Mg Mg Nd Nd Mg Mg Mg Mg Nd Nd Mg Mg Mg Mg Nd Nd Mg Mg", "substrate_atoms": 144, "positions_from_the_learned_potential_A": [[3.52, 2.65, 7.15], [3.52, 6.15, 7.51], [1.76, 1.04, 8.2], [1.76, 4.28, 8.43], [1.76, 6.87, 9.03], [3.52, 2.44, 9.46], [3.52, 4.68, 10.25], [1.76, 0.11, 10.65], [1.76, 2.67, 11.32], [1.76, 5.97, 11.59], [3.52, 0.9, 12.21], [3.52, 4.03, 12.58], [3.52, 6.25, 13.42], [1.77, 1.74, 13.76], [1.76, 4.31, 14.41], [1.75, 7.59, 14.69], [3.53, 2.54, 15.31], [3.53, 5.6, 15.74], [1.79, 0.2, 16.46], [1.78, 3.36, 16.91], [1.77, 5.93, 17.58], [3.51, 1.58, 17.71], [3.48, 4.08, 18.56], [3.41, 7.69, 18.84], [5.28, 10.29, 7.15], [5.28, 13.79, 7.51], [3.52, 8.67, 8.2], [3.52, 11.91, 8.43], [3.52, 14.5, 9.03], [5.28, 10.08, 9.46], [5.28, 12.31, 10.25], [3.52, 7.74, 10.65], [3.52, 10.3, 11.32], [3.52, 13.61, 11.59], [5.28, 8.54, 12.21], [5.28, 11.66, 12.58], [5.28, 13.88, 13.42], [3.54, 9.37, 13.78], [3.53, 11.94, 14.4], [3.54, 15.24, 14.66], [5.3, 10.18, 15.33], [5.28, 13.25, 15.74], [3.52, 7.82, 16.51], [3.53, 11.0, 16.91], [3.49, 13.58, 17.53], [5.24, 9.23, 17.69], [5.2, 11.87, 18.47], [5.26, 15.22, 18.81], [7.04, 2.65, 7.15], [7.04, 6.15, 7.51], [5.28, 1.04, 8.2], [5.28, 4.28, 8.43], [5.28, 6.87, 9.03], [7.04, 2.44, 9.46], [7.04, 4.68, 10.25], [5.29, 0.11, 10.65], [5.28, 2.67, 11.32], [5.28, 5.97, 11.59], [7.04, 0.9, 12.21], [7.04, 4.03, 12.58], [7.04, 6.25, 13.42], [5.29, 1.75, 13.76], [5.29, 4.31, 14.41], [5.31, 7.6, 14.7], [7.03, 2.54, 15.33], [7.06, 5.64, 15.76], [5.28, 0.23, 16.5], [5.26, 3.38, 16.95], [5.27, 5.96, 17.59], [7.07, 1.56, 17.73], [7.08, 4.05, 18.4], [6.72, 7.77, 19.16], [8.8, 10.29, 7.15], [8.81, 13.79, 7.51], [7.04, 8.67, 8.2], [7.04, 11.91, 8.43], [7.05, 14.5, 9.03], [8.8, 10.08, 9.46], [8.8, 12.31, 10.25], [7.05, 7.74, 10.65], [7.04, 10.3, 11.32], [7.04, 13.61, 11.59], [8.81, 8.54, 12.21], [8.81, 11.66, 12.58], [8.81, 13.88, 13.42], [7.05, 9.37, 13.79], [7.05, 11.94, 14.43], [7.04, 15.23, 14.67], [8.78, 10.15, 15.37], [8.81, 13.23, 15.73], [7.06, 7.8, 16.69], [7.06, 11.01, 17.03], [7.06, 13.6, 17.56], [8.84, 9.19, 17.81], [8.95, 11.88, 18.49], [8.86, 15.15, 18.84], [10.57, 2.65, 7.15], [10.57, 6.15, 7.51], [8.8, 1.04, 8.2], [8.8, 4.28, 8.43], [8.81, 6.87, 9.03], [10.57, 2.44, 9.46], [10.57, 4.68, 10.25], [8.81, 0.11, 10.65], [8.8, 2.67, 11.32], [8.81, 5.97, 11.59], [0.0, 0.9, 12.21], [10.57, 4.03, 12.58], [0.0, 6.25, 13.42], [8.8, 1.74, 13.76], [8.8, 4.3, 14.41], [8.8, 7.58, 14.71], [0.01, 2.54, 15.28], [10.55, 5.59, 15.76], [8.79, 0.19, 16.5], [8.82, 3.36, 16.89], [8.82, 5.94, 17.65], [0.01, 1.54, 17.6], [0.01, 3.96, 18.43], [0.21, 7.58, 18.99], [1.76, 10.29, 7.15], [1.76, 13.79, 7.51], [10.57, 8.67, 8.2], [10.57, 11.91, 8.43], [0.0, 14.5, 9.03], [1.76, 10.08, 9.46], [1.76, 12.31, 10.25], [0.0, 7.74, 10.65], [10.57, 10.3, 11.32], [10.57, 13.61, 11.59], [1.76, 8.54, 12.21], [1.76, 11.66, 12.58], [1.76, 13.88, 13.42], [10.55, 9.36, 13.78], [10.56, 11.93, 14.4], [10.56, 15.23, 14.66], [1.76, 10.17, 15.29], [1.77, 13.23, 15.7], [10.55, 7.78, 16.6], [10.56, 10.99, 16.9], [0.04, 13.6, 17.51], [1.74, 9.22, 17.65], [1.74, 11.72, 18.39], [1.78, 15.21, 18.79], [2.9, 2.81, 31.25], [0.89, 8.06, 31.25], [1.88, 11.15, 29.75], [5.43, 4.81, 29.75], [3.66, 7.98, 29.78], [1.89, 5.44, 29.81], [1.0, 7.99, 28.24], [2.8, 2.89, 28.24], [3.67, 6.06, 26.74], [0.13, 4.82, 26.74], [8.94, 7.98, 26.71], [0.14, 10.53, 26.71], [2.8, 2.87, 25.2], [1.02, 8.01, 25.16], [8.99, 6.03, 23.63], [9.0, 9.93, 23.63], [3.65, 8.04, 23.66], [1.97, 5.47, 23.77], [1.08, 8.13, 22.02], [2.82, 2.93, 22.13], [3.96, 5.89, 20.95], [0.12, 5.17, 20.97], [8.89, 7.96, 20.75], [0.03, 10.42, 20.22], [6.42, 7.9, 31.25], [4.41, 13.15, 31.25], [5.4, 0.98, 29.75], [8.95, 9.9, 29.75], [7.18, 13.07, 29.78], [5.41, 10.52, 29.81], [4.52, 13.08, 28.24], [6.32, 7.98, 28.24], [7.19, 11.15, 26.74], [3.65, 9.91, 26.74], [1.9, 13.07, 26.71], [3.66, 0.35, 26.71], [6.31, 8.0, 25.18], [4.52, 13.06, 25.19], [1.78, 11.2, 23.54], [1.85, 14.95, 23.68], [7.16, 12.98, 23.71], [5.39, 10.52, 23.64], [4.45, 13.05, 22.13], [6.31, 7.96, 22.16], [7.08, 10.81, 20.41], [3.52, 10.21, 20.48], [1.72, 13.21, 20.58], [3.54, 0.35, 20.76], [9.94, 12.99, 31.25], [7.93, 2.97, 31.25], [8.92, 6.07, 29.75], [1.91, 14.99, 29.75], [0.14, 2.89, 29.78], [8.94, 0.35, 29.81], [8.04, 2.9, 28.24], [9.84, 13.07, 28.24], [0.14, 0.97, 26.74], [7.17, 15.0, 26.74], [5.42, 2.9, 26.71], [7.18, 5.44, 26.71], [9.81, 13.07, 25.17], [8.04, 2.9, 25.19], [5.42, 0.97, 23.59], [5.41, 4.83, 23.57], [0.14, 2.93, 23.75], [8.95, 0.36, 23.72], [7.98, 2.97, 22.1], [9.69, 13.03, 21.96], [0.1, 1.22, 20.73], [6.98, 15.03, 21.07], [5.4, 2.76, 20.21], [7.28, 5.48, 20.58]], "relaxed_positions_A": [[3.52, 2.65, 7.15], [3.52, 6.15, 7.51], [1.76, 1.04, 8.2], [1.76, 4.28, 8.43], [1.76, 6.87, 9.03], [3.52, 2.44, 9.46], [3.52, 4.68, 10.25], [1.76, 0.11, 10.65], [1.76, 2.67, 11.32], [1.76, 5.97, 11.59], [3.52, 0.9, 12.21], [3.52, 4.03, 12.58], [3.52, 6.25, 13.42], [1.77, 1.74, 13.79], [1.76, 4.33, 14.43], [1.75, 7.6, 14.73], [3.52, 2.57, 15.35], [3.52, 5.63, 15.77], [1.78, 0.25, 16.51], [1.79, 3.41, 16.99], [1.77, 5.98, 17.6], [3.51, 1.62, 17.76], [3.46, 4.13, 18.64], [3.28, 7.71, 18.92], [5.28, 10.29, 7.15], [5.28, 13.79, 7.51], [3.52, 8.67, 8.2], [3.52, 11.91, 8.43], [3.52, 14.5, 9.03], [5.28, 10.08, 9.46], [5.28, 12.31, 10.25], [3.52, 7.74, 10.65], [3.52, 10.3, 11.32], [3.52, 13.61, 11.59], [5.28, 8.54, 12.21], [5.28, 11.66, 12.58], [5.28, 13.88, 13.42], [3.53, 9.37, 13.81], [3.53, 11.96, 14.42], [3.53, 15.24, 14.7], [5.3, 10.2, 15.39], [5.28, 13.29, 15.75], [3.52, 7.84, 16.58], [3.54, 11.05, 17.01], [3.5, 13.65, 17.57], [5.25, 9.24, 17.77], [5.23, 11.93, 18.57], [5.25, 15.21, 18.87], [7.04, 2.65, 7.15], [7.04, 6.15, 7.51], [5.28, 1.04, 8.2], [5.28, 4.28, 8.43], [5.28, 6.87, 9.03], [7.04, 2.44, 9.46], [7.04, 4.68, 10.25], [5.29, 0.11, 10.65], [5.28, 2.67, 11.32], [5.28, 5.97, 11.59], [7.04, 0.9, 12.21], [7.04, 4.03, 12.58], [7.04, 6.25, 13.42], [5.28, 1.75, 13.79], [5.29, 4.34, 14.43], [5.3, 7.6, 14.73], [7.02, 2.57, 15.36], [7.05, 5.67, 15.78], [5.28, 0.26, 16.55], [5.25, 3.43, 17.02], [5.27, 6.01, 17.64], [7.06, 1.6, 17.77], [7.06, 4.11, 18.46], [6.8, 7.72, 19.16], [8.8, 10.29, 7.15], [8.81, 13.79, 7.51], [7.04, 8.67, 8.2], [7.04, 11.91, 8.43], [7.05, 14.5, 9.03], [8.8, 10.08, 9.46], [8.8, 12.31, 10.25], [7.05, 7.74, 10.65], [7.04, 10.3, 11.32], [7.04, 13.61, 11.59], [8.81, 8.54, 12.21], [8.81, 11.66, 12.58], [8.81, 13.88, 13.42], [7.05, 9.37, 13.82], [7.04, 11.96, 14.45], [7.04, 15.24, 14.7], [8.78, 10.18, 15.4], [8.81, 13.28, 15.74], [7.06, 7.83, 16.72], [7.05, 11.06, 17.11], [7.04, 13.65, 17.57], [8.85, 9.23, 17.85], [8.91, 11.99, 18.56], [8.88, 15.13, 18.87], [10.57, 2.65, 7.15], [10.57, 6.15, 7.51], [8.8, 1.04, 8.2], [8.8, 4.28, 8.43], [8.81, 6.87, 9.03], [10.57, 2.44, 9.46], [10.57, 4.68, 10.25], [8.81, 0.11, 10.65], [8.8, 2.67, 11.32], [8.81, 5.97, 11.59], [0.0, 0.9, 12.21], [10.57, 4.03, 12.58], [0.0, 6.25, 13.42], [8.8, 1.75, 13.79], [8.8, 4.33, 14.43], [8.8, 7.59, 14.74], [0.01, 2.57, 15.31], [10.55, 5.64, 15.77], [8.8, 0.23, 16.55], [8.79, 3.4, 16.95], [8.81, 6.01, 17.71], [0.01, 1.59, 17.66], [-0.03, 4.03, 18.42], [0.28, 7.6, 19.05], [1.76, 10.29, 7.15], [1.76, 13.79, 7.51], [10.57, 8.67, 8.2], [10.57, 11.91, 8.43], [0.0, 14.5, 9.03], [1.76, 10.08, 9.46], [1.76, 12.31, 10.25], [0.0, 7.74, 10.65], [10.57, 10.3, 11.32], [10.57, 13.61, 11.59], [1.76, 8.54, 12.21], [1.76, 11.66, 12.58], [1.76, 13.88, 13.42], [10.55, 9.37, 13.81], [10.56, 11.96, 14.42], [10.57, 15.24, 14.69], [1.76, 10.21, 15.33], [1.77, 13.28, 15.72], [10.54, 7.81, 16.66], [10.54, 11.06, 16.98], [0.04, 13.67, 17.53], [1.73, 9.29, 17.68], [1.74, 11.8, 18.45], [1.78, 15.23, 18.83], [2.91, 2.8, 31.27], [0.9, 8.05, 31.26], [1.89, 11.14, 29.77], [5.45, 4.8, 29.77], [3.67, 7.97, 29.8], [1.9, 5.42, 29.82], [1.01, 7.98, 28.25], [2.81, 2.88, 28.26], [3.68, 6.05, 26.75], [0.14, 4.81, 26.75], [8.96, 7.97, 26.72], [0.15, 10.52, 26.72], [2.78, 2.89, 25.23], [1.02, 7.99, 25.17], [8.91, 6.02, 23.74], [9.01, 9.91, 23.66], [3.67, 8.05, 23.66], [1.99, 5.48, 23.76], [1.12, 8.13, 22.05], [2.87, 2.96, 22.16], [4.06, 5.98, 20.89], [0.34, 5.18, 20.89], [8.95, 7.94, 20.78], [0.02, 10.44, 20.23], [6.44, 7.89, 31.27], [4.42, 13.14, 31.26], [5.41, 0.97, 29.77], [8.97, 9.89, 29.77], [7.19, 13.06, 29.8], [5.43, 10.51, 29.82], [4.54, 13.07, 28.25], [6.33, 7.97, 28.26], [7.2, 11.14, 26.75], [3.66, 9.9, 26.75], [1.91, 13.06, 26.72], [3.67, 0.34, 26.72], [6.31, 7.98, 25.21], [4.55, 13.06, 25.21], [1.83, 11.19, 23.65], [1.87, 14.97, 23.74], [7.18, 12.96, 23.75], [5.4, 10.52, 23.63], [4.46, 13.03, 22.17], [6.38, 7.97, 22.21], [7.1, 10.74, 20.43], [3.48, 10.26, 20.46], [1.73, 13.23, 20.66], [3.55, 0.36, 20.84], [9.96, 12.98, 31.27], [7.95, 2.96, 31.26], [8.94, 6.05, 29.77], [1.92, 14.98, 29.77], [0.15, 2.88, 29.8], [8.95, 0.34, 29.82], [8.06, 2.89, 28.25], [9.85, 13.05, 28.26], [0.16, 0.96, 26.75], [7.18, 14.99, 26.75], [5.44, 2.88, 26.72], [7.19, 5.43, 26.72], [9.82, 13.06, 25.19], [8.08, 2.87, 25.23], [5.38, 1.03, 23.74], [5.48, 4.76, 23.74], [0.15, 2.94, 23.71], [8.96, 0.35, 23.72], [7.97, 2.9, 22.17], [9.71, 13.03, 22.04], [0.08, 1.22, 20.74], [7.03, 14.88, 21.02], [5.44, 2.76, 20.25], [7.4, 5.46, 20.67]], "largest_force_eV_per_A": 0.073}, "run_times": ["structure search with the learned potential PET-MAD and D3 (216 atoms): 580 s on 16 vCPUs (AMD EPYC).", "r²SCAN+rVV10 relaxation of a slab in our DFT code, 7 runs (72 to 216 atoms): 142 to 1,560 s each on 16 vCPUs (AMD EPYC, Intel Xeon).", "r²SCAN+rVV10 single point of a slab in our DFT code, 7 runs (72 to 216 atoms): 53 to 510 s each on 16 vCPUs (AMD EPYC, Intel Xeon)."]}